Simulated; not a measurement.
{"formula": "K2LiCaI5", "space_group": "Cmc2_1", "property": "orbital make-up of the electronic states", "method": {"name": "r²SCAN+rVV10, with Löwdin's projections of the states", "program": "our DFT code", "known_error": "In our tests on 61 crystals, our DFT code and VASP agreed within 0.05 eV on a centre and 1 point on a share nine times in ten, but another choice of orbitals often changes a share by 10 to 60% of itself, and typically moves a centre by 0.1 eV, or by 0.3 for an early metal's d and 0.7 for a metal's p."}, "notes": ["Our DFT code projects the states on free atoms' orbitals, made orthogonal by Löwdin's method, and our own script averages over energy, so counts and shares are approximate.", "A shell's centre is the mean energy of the middle 80% of its filled states, over all its element's atoms, and its marks are the means around their 10% and 90% points. Its count includes its share of the bonds, so a formally empty shell has one too.", "Energies are from the valence-band top, and states are counted down to −17 eV. A shell may have gaps between its marks, so its centre is a mean and needn't be a level. Weight in a distant band can pull a mark far out, and the centre too.", "The shares of the highest filled and the lowest empty state are means over any states that are degenerate with them. Those within 0.3 eV can differ, since a flatter band nearby can outweigh that state.", "The rest of the states lies in shells that aren't named, such as most elements' outer s, or in no orbital, as between the atoms. Most metals' empty p shells aren't projected on, so their neighbours' counts and shares take in part of that weight.", "The empty d shell of Ca is projected on for the shares, and not for the counts.", "The d shell of Ca is wide enough to take in part of the neighbours' states, so its weight in the filled states can be too high.", "These states are calculated without spin–orbit coupling, which would split I 5p.", "The remaining notes are on the crystal's structure and ground state.", "The gap of a halide in r²SCAN+rVV10 is typically 25 to 35% too narrow, by our tests.", "With spin–orbit coupling a gap in r²SCAN+rVV10 is usually too narrow, so it needn't be nearer the real one than the gap without."], "structure": {"cell": {"a": 4.625, "b": 20.062, "c": 14.642}, "sites": [["K", "4a", 0, 0.1081, 0], ["K", "4a", 0, 0.1253, 0.3589], ["Li", "4a", 0, 0.4456, 0.2493], ["Ca", "4a", 0, 0.2041, 0.6596], ["I", "4a", 0, 0.0491, 0.6495], ["I", "4a", 0, 0.2891, 0.0137], ["I", "4a", 0, 0.307, 0.3076], ["I", "4a", 0, 0.3569, 0.6762], ["I", "4a", 0, 0.5034, 0.4126]], "relaxed_in": "r²SCAN+rVV10", "starting_structure": "a calculated one from the Alexandria database"}, "values": {"filled_shells": {"K 3p": {"electrons_per_atom": 6.0, "centre_eV": -12.68, "lower_mark_eV": -12.7, "upper_mark_eV": -12.6}, "I 5p": {"electrons_per_atom": 5.7, "centre_eV": -1.16, "lower_mark_eV": -2.2, "upper_mark_eV": -0.3}}, "shares_within_0.3_eV_of_the_valence_band_top_percent": {"I 5p": 98, "the rest": 1}, "shares_within_0.3_eV_of_the_conduction_band_bottom_percent": {"Ca 3d": 75, "I 5p": 2, "the rest": 23}, "shares_of_the_highest_filled_state_percent": {"I 5p": 99, "the rest": 1}, "shares_of_the_lowest_empty_state_percent": {"Ca 3d": 73, "I 5p": 1, "the rest": 26}}, "ground_state": {"method": "r²SCAN+rVV10", "program": "our DFT code", "energy_above_hull_meV_per_atom": 1, "magnetic_order": "none"}, "notes_on_the_results": {"notes": ["The highest energy at which K 3p holds most of the states is −12.60 eV, and the next band begins 0.75 eV above that."]}, "run_times": {"this_property": ["Our DFT code, r²SCAN+rVV10 single point with density of states, 2 runs (18 atoms, 108 k-points, 576-point k-mesh for the density of states): 3.8 to 4.2 min each on 16 vCPUs (Intel Xeon).", "Of these, the runs added for the analysis of the shells (methods run: r²SCAN+rVV10) used 68 vCPU-minutes.", "Of these, the runs added for the analysis of the band edges (methods run: r²SCAN+rVV10) used 61 vCPU-minutes.", "A calculation may also rest on runs that weren't added for it."]}}